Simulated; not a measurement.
{"material": "amorphous Ta₀.₇Sm₀.₃O₂.₂ on 4H-SiC", "family": "amorphous insulators on GaN and silicon carbide", "design": {"channel": "4H-SiC", "host": "Ta", "guest": "Sm", "share": 0.3, "nitrogen": 0}, "what": "one cell of amorphous Ta₀.₇Sm₀.₃O₂.₂", "formula": "Sm9Ta21O66", "method": "Quenched from the melt with the learned potential PET-MAD, which also gave the vibrations, and relaxed with its cell in r²SCAN (our DFT code). The gap with vibrations is from one snapshot, so its difference from the gap at rest is noisy. A gap is at Γ. It passes over one filled level for every 20 anions, and up to as many empty ones that are spread over fewer than ten atoms. The optical permittivity is from r²SCAN in VASP.", "check_against_measurements": {"summary": "Barriers for holes were compared with 18 photoemission values from three groups, mostly of simple oxides on GaN. A change of insulator within one group's values was 0.63 eV off, against 1.03 eV for predicting no change, but among the metal oxides alone it was hardly better than predicting no change. Barriers for electrons failed the same check (1.6 eV off, no better than no change), and oxynitrides, the interface's own dipole and the other properties are unchecked.", "properties": {"barrier for holes": {"bar": "missed, with an error in a change of 0.63 eV, where 0.5 was allowed and predicting no change gives 1.03", "least_change_taken_as_resolved": "0.65 eV"}}, "failed": {"barrier for electrons": "an error in a change of 1.63 eV, against a bar of 0.50 and 1.60 for predicting no change"}}, "known_limit": "Against 12 measured cases on GaN and SiC, ten of this method's conduction edges were within about 0.8 eV, as often high as low. MgO's was about 3 eV too low, and that of an oxide of Al and Ti 1.5 eV too high. So a change in the barrier for electrons between insulators was no better than predicting none. Where our DFT code holds a lanthanide's 4f shell in the core, it uses pslibrary's PAW files with an added f projector. That projector was set by agreement with VASP, so a repeat in VASP isn't wholly independent.", "caveats": ["The learned potential treated Sm as Y. DFT has Sm with its 4f shell in the core, so the edges leave out any 4f levels.", "By our own rule, a cell is partly crystallised if its cations' strongest Bragg peak is over half a perfect crystal's. Glassy ones have 0.15 to 0.4 of it, and some lie between.", "The hybrid's gaps of these glasses can miss those of real films by about 2 eV either way. Silica's is 9.9 eV against a measured 8.9 (Afanas'ev and Stesmans, 2000), and MgO's barriers on GaN are 2.3 eV for holes and 0.1 for electrons, against a measured 1.2 and 2.8 (Supardan and colleagues, 2019)."], "quench_ps": 13.8, "partly_crystallised": false, "density_g_cm3": 7.008, "optical_permittivity_zz": 3.73, "gap_ev": {"r2scan": 4.084, "hse06": 5.154, "dielectric_dependent_pbe0": 6.089, "dielectric_dependent_pbe0_with_vibrations": 5.726}, "cations": {"Sm": {"anions_around": 7.222, "median_bond_angstrom": 2.41}, "Ta": {"anions_around": 5.571, "median_bond_angstrom": 1.952}}, "largest_force_left_ev_angstrom": 0.064, "structure_from_learned_potential": {"lattice_angstrom": [[11.312, 0.0, 0.0], [0.0, 11.312, 0.0], [0.0, 0.0, 11.312]], "sites_fractional": [["Ta", 0.4634, 0.2467, 0.0226], ["O", 0.8947, 0.8208, 0.9639], ["Ta", 0.9263, 0.4346, 0.7591], ["O", 0.6122, 0.3571, 0.0156], ["O", 0.624, 0.1556, 0.4668], ["O", 0.2831, 0.6836, 0.1151], ["Ta", 0.3628, 0.6372, 0.3825], ["Sm", 0.7098, 0.7966, 0.3321], ["Ta", 0.1616, 0.1064, 0.071], ["Ta", 0.0198, 0.7023, 0.4146], ["Ta", 0.2791, 0.3514, 0.4748], ["Ta", 0.5523, 0.2607, 0.3609], ["Ta", 0.9413, 0.9226, 0.5647], ["O", 0.2754, 0.0476, 0.5144], ["O", 0.5005, 0.0681, 0.6591], ["O", 0.8724, 0.8116, 0.4526], ["O", 0.0381, 0.5738, 0.5057], ["O", 0.4968, 0.6208, 0.4875], ["Sm", 0.7232, 0.7093, 0.0314], ["O", 0.2252, 0.4444, 0.6], ["O", 0.9201, 0.6122, 0.3077], ["O", 0.5301, 0.5985, 0.0229], ["O", 0.3903, 0.2489, 0.3773], ["O", 0.0523, 0.9865, 0.7014], ["O", 0.8608, 0.8409, 0.7214], ["O", 0.3269, 0.968, 0.7616], ["Ta", 0.205, 0.8023, 0.2087], ["O", 0.791, 0.4269, 0.449], ["O", 0.7252, 0.5466, 0.1485], ["Ta", 0.9635, 0.8671, 0.1168], ["O", 0.1664, 0.7611, 0.8006], ["O", 0.6438, 0.3772, 0.2643], ["O", 0.152, 0.978, 0.9465], ["O", 0.2131, 0.1766, 0.748], ["O", 0.4751, 0.7748, 0.7231], ["Ta", 0.647, 0.0534, 0.1302], ["O", 0.0445, 0.8414, 0.2781], ["O", 0.7704, 0.1518, 0.1227], ["O", 0.2986, 0.4846, 0.3724], ["O", 0.6633, 0.9751, 0.2715], ["Ta", 0.4495, 0.721, 0.1134], ["O", 0.8289, 0.7956, 0.1835], ["O", 0.771, 0.4838, 0.6754], ["O", 0.3683, 0.2724, 0.61], ["Sm", 0.9181, 0.2528, 0.0689], ["O", 0.1104, 0.1918, 0.1999], ["O", 0.9851, 0.0285, 0.1075], ["Sm", 0.2739, 0.3748, 0.7728], ["O", 0.3001, 0.6752, 0.5463], ["O", 0.6757, 0.0068, 0.7723], ["Ta", 0.1721, 0.918, 0.7984], ["O", 0.7468, 0.573, 0.8771], ["O", 0.1014, 0.7854, 0.0739], ["O", 0.5397, 0.1763, 0.2011], ["O", 0.0094, 0.0239, 0.4602], ["O", 0.4239, 0.3718, 0.1347], ["O", 0.5476, 0.513, 0.6818], ["Ta", 0.8105, 0.4856, 0.2906], ["O", 0.6823, 0.2518, 0.7094], ["O", 0.8721, 0.3478, 0.8898], ["O", 0.0654, 0.7969, 0.5576], ["O", 0.1514, 0.2641, 0.4416], ["Ta", 0.4298, 0.6361, 0.6597], ["O", 0.9012, 0.3777, 0.2097], ["Ta", 0.5619, 0.4704, 0.1418], ["Ta", 0.8025, 0.9325, 0.8624], ["O", 0.4387, 0.3147, 0.8721], ["O", 0.312, 0.1711, 0.0389], ["Sm", 0.0176, 0.1719, 0.7782], ["O", 0.6912, 0.6052, 0.3794], ["O", 0.2234, 0.9741, 0.1947], ["Sm", 0.1545, 0.0896, 0.3621], ["O", 0.5979, 0.7683, 0.1754], ["Sm", 0.6394, 0.4086, 0.824], ["Sm", 0.1367, 0.6186, 0.6693], ["O", 0.5367, 0.0977, 0.9881], ["O", 0.8865, 0.07, 0.876], ["Ta", 0.6645, 0.5175, 0.5237], ["O", 0.185, 0.6929, 0.3464], ["O", 0.9419, 0.6168, 0.7347], ["O", 0.4705, 0.5777, 0.2476], ["O", 0.0792, 0.2088, 0.9641], ["O", 0.5586, 0.392, 0.4721], ["O", 0.9556, 0.3094, 0.6626], ["Ta", 0.7811, 0.6742, 0.7418], ["O", 0.4417, 0.8385, 0.001], ["O", 0.3772, 0.7843, 0.2834], ["O", 0.6989, 0.9381, 0.0066], ["Ta", 0.3358, 0.1103, 0.6471], ["Ta", 0.6654, 0.1142, 0.6323], ["Sm", 0.5133, 0.921, 0.8433], ["O", 0.0911, 0.4516, 0.7978], ["O", 0.6858, 0.783, 0.8448], ["O", 0.8119, 0.0392, 0.5904], ["O", 0.6996, 0.6807, 0.5984], ["O", 0.324, 0.5687, 0.7661]]}, "structure_after_r2scan": {"lattice_angstrom": [[11.714, 0.12, -0.14], [0.12, 11.427, -0.089], [-0.14, -0.089, 10.995]], "sites_fractional": [["Ta", 0.4587, 0.2454, 0.0219], ["O", 0.893, 0.8248, 0.9718], ["Ta", 0.9342, 0.439, 0.7554], ["O", 0.6041, 0.3595, 0.0086], ["O", 0.619, 0.1583, 0.4504], ["O", 0.2972, 0.7669, 0.0813], ["Ta", 0.3574, 0.6303, 0.3855], ["Sm", 0.7052, 0.8212, 0.3755], ["Ta", 0.1667, 0.1104, 0.069], ["Ta", 0.0251, 0.6966, 0.403], ["Ta", 0.2715, 0.3444, 0.4664], ["Ta", 0.5513, 0.2762, 0.3583], ["Ta", 0.9413, 0.9006, 0.5809], ["O", 0.2631, 0.0367, 0.4979], ["O", 0.4991, 0.0561, 0.6373], ["O", 0.8866, 0.7966, 0.4527], ["O", 0.0419, 0.5755, 0.5021], ["O", 0.4939, 0.6146, 0.4872], ["Sm", 0.7065, 0.7295, 0.0424], ["O", 0.2185, 0.4336, 0.5981], ["O", 0.9243, 0.6113, 0.2938], ["O", 0.525, 0.6105, 0.0287], ["O", 0.3953, 0.2669, 0.37], ["O", 0.056, 0.9555, 0.7291], ["O", 0.8649, 0.8434, 0.7238], ["O", 0.3329, 0.9673, 0.7576], ["Ta", 0.2071, 0.8187, 0.2119], ["O", 0.7932, 0.434, 0.4432], ["O", 0.7156, 0.5516, 0.143], ["Ta", 0.9571, 0.8677, 0.1328], ["O", 0.1965, 0.7567, 0.8117], ["O", 0.6372, 0.3919, 0.2631], ["O", 0.1783, 0.9635, 0.971], ["O", 0.2079, 0.1583, 0.7292], ["O", 0.4714, 0.7605, 0.7344], ["Ta", 0.6469, 0.0656, 0.1319], ["O", 0.0492, 0.8715, 0.2994], ["O", 0.7719, 0.1551, 0.1385], ["O", 0.2901, 0.483, 0.372], ["O", 0.6461, 0.9832, 0.2705], ["Ta", 0.4558, 0.7337, 0.1325], ["O", 0.8224, 0.8198, 0.204], ["O", 0.7797, 0.4895, 0.6716], ["O", 0.3585, 0.2585, 0.6018], ["Sm", 0.9207, 0.2385, 0.0626], ["O", 0.0938, 0.1947, 0.1915], ["O", 0.986, 0.0237, 0.1066], ["Sm", 0.266, 0.3575, 0.7783], ["O", 0.3018, 0.6646, 0.5519], ["O", 0.683, 0.0069, 0.7667], ["Ta", 0.1902, 0.9116, 0.8131], ["O", 0.744, 0.5789, 0.8808], ["O", 0.085, 0.7666, 0.1037], ["O", 0.542, 0.1923, 0.1926], ["O", 0.9875, 0.048, 0.5309], ["O", 0.4237, 0.3801, 0.1258], ["O", 0.563, 0.5159, 0.6844], ["Ta", 0.8083, 0.4939, 0.2819], ["O", 0.6995, 0.2287, 0.6859], ["O", 0.8695, 0.3497, 0.8772], ["O", 0.0714, 0.7977, 0.5541], ["O", 0.1488, 0.2595, 0.4279], ["Ta", 0.4338, 0.6228, 0.666], ["O", 0.8877, 0.3805, 0.1991], ["Ta", 0.5581, 0.475, 0.1311], ["Ta", 0.8064, 0.9401, 0.8686], ["O", 0.436, 0.295, 0.8625], ["O", 0.3097, 0.1795, 0.0451], ["Sm", 0.0127, 0.1577, 0.7389], ["O", 0.6946, 0.6141, 0.3793], ["O", 0.2184, 0.9872, 0.2092], ["Sm", 0.107, 0.0773, 0.3667], ["O", 0.5911, 0.7646, 0.2181], ["Sm", 0.6598, 0.3913, 0.8127], ["Sm", 0.1427, 0.6147, 0.6777], ["O", 0.5347, 0.0966, 0.9864], ["O", 0.885, 0.0776, 0.8669], ["Ta", 0.6715, 0.5242, 0.5204], ["O", 0.1815, 0.6909, 0.3326], ["O", 0.9419, 0.6199, 0.7398], ["O", 0.4516, 0.5807, 0.2405], ["O", 0.0846, 0.1897, 0.9447], ["O", 0.5709, 0.3949, 0.4808], ["O", 0.9657, 0.3242, 0.6455], ["Ta", 0.7833, 0.6725, 0.7488], ["O", 0.5078, 0.8365, 0.0151], ["O", 0.3657, 0.7819, 0.2968], ["O", 0.7103, 0.9535, 0.0088], ["Ta", 0.3324, 0.0965, 0.6317], ["Ta", 0.659, 0.0922, 0.6105], ["Sm", 0.5231, 0.9232, 0.8381], ["O", 0.0905, 0.4551, 0.8067], ["O", 0.695, 0.7932, 0.8409], ["O", 0.7669, 0.9791, 0.5451], ["O", 0.7007, 0.6864, 0.6005], ["O", 0.3345, 0.5471, 0.767]]}, "run_times": ["r²SCAN and HSE06 on the channel's crystal in our DFT code (8 atoms): 8 s on 16 vCPUs (Intel Xeon).", "melt, quench and vibrations of the glass with PET-MAD, 6 runs (96 atoms): 1,750 to 2,171 s each on 4 vCPUs (AMD EPYC).", "r²SCAN relaxation of the glass in our DFT code, 6 runs (96 atoms): 201 to 700 s each on 16 vCPUs (AMD EPYC, Intel Xeon).", "levels of the glass in our DFT code, once with HSE06 and twice with dielectric-dependent PBE0, 6 runs (96 atoms): 224 to 387 s each on 16 vCPUs (AMD EPYC).", "melt and quench of the insulator on the channel with PET-MAD, 10 runs (276 atoms): 1,182 to 1,831 s each on 16 vCPUs (AMD EPYC).", "r²SCAN relaxation of the stack in our DFT code, 10 runs (372 atoms): 240 to 470 s each on 16 vCPUs (AMD EPYC, Intel Xeon)."]}